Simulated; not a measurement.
{"formula": "NbVRh", "space_group": "Imma", "property": "Bader charges", "method": {"name": "r²SCAN, with Bader's analysis of the density", "program": "our DFT code", "known_error": "In our tests on over 100 crystals, our DFT code's and VASP's mean charges of an element differed by 0.01 e in the median, and by about 0.3 e at most, in perchlorates, where our DFT code's match a calculation with all the electrons."}, "notes": ["A Bader charge is not an oxidation state: in a salt it's usually smaller, and in an alloy it also counts how the atoms share the space.", "Our own script averages the atoms' charges, and gives any maximum of the density on a bond between two like atoms of a non-metal or metalloid to those atoms.", "Electrons between the atoms, as in an electride, count as an atom's unless the density has a maximum there."], "structure": {"cell": {"a": 4.916, "b": 5.258, "c": 7.02}, "sites": [["Nb", "4e", 0, 0.25, 0.6189], ["V", "4c", 0.25, 0.25, 0.25], ["Rh", "4a", 0, 0, 0]], "relaxed_in": "r²SCAN", "starting_structure": "a calculated one from the Alexandria database"}, "values": {"mean_charges_e": {"Nb": 0.87, "V": 0.58, "Rh": -1.46}, "mean_basin_volumes_Å3": {"Nb": 15.5, "V": 11.3, "Rh": 18.6}}, "ground_state": {"method": "r²SCAN", "program": "our DFT code", "energy_above_hull_meV_per_atom": 25, "magnetic_order": "none"}, "run_times": {"this_property": ["Our DFT code, r²SCAN single point with Bader charges (6 atoms, 10×10×10 k-mesh): 23 s on 4 vCPUs (AMD EPYC)."]}}